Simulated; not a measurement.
{"formula": "Ra2VSe4", "space_group": "P2_1/m", "property": "electric field gradients and quadrupole couplings", "method": {"name": "r²SCAN+rVV10", "program": "dft", "known_error": "In our tests on 74 crystals, none a known magnet or with a U, 83 quadrupole couplings lay typically 10% from the measured ones, but small ones can be far off, and in four salts with nearly degenerate d orbitals Fe's Mössbauer splittings were mostly 1.6 to 3 times too large."}, "notes": ["The gradients are for atoms at rest. Vzz is the tensor's principal value of largest size. A coupling is the size of eQVzz/h, for the isotope's tabulated quadrupole moment Q (Stone, IAEA, INDC(NDS)-0833, 2021). A site's number counts its element's sites in the structure's order.", "We haven't compared a gradient at Ra1 and Ra2 with measurement, so the known error doesn't cover it.", "The gradients are those of the magnetic state, whose order, uneven filling of the orbitals or slight distortion can give a site a gradient or an asymmetry that the structure's symmetry forbids. Where it makes a site's atoms differ, the largest is given. An NQR line leaves out the hyperfine field of that order, which would split it.", "The values leave out spin–orbit coupling.", "The remaining notes are on the crystal's structure and ground state.", "Nearly all the compounds of Ra from which the hull is built are copies of like elements' compounds, so a missing competing phase is likelier than usual.", "Without a U, the gap in r²SCAN+rVV10 of a compound with moments on an open d shell can be several times too narrow.", "r²SCAN+rVV10 can choose the wrong magnetic order, or give one to a crystal that really has none."], "caution": "Some of these results are doubtful; see the notes after them.", "structure": {"cell": {"a": 6.969, "b": 7.007, "c": 9.655, "beta": 109.92}, "sites": [["Ra", "2e", 0.1824, 0.25, 0.4089], ["Ra", "2e", 0.2948, 0.25, 0.9665], ["V", "2e", 0.69, 0.25, 0.78], ["Se", "2e", 0.8485, 0.25, 0.0391], ["Se", "2e", 0.9133, 0.25, 0.6461], ["Se", "4f", 0.4689, 0.507, 0.7147]], "relaxed_in": "r²SCAN+rVV10", "starting_structure": "a guess, made by putting other elements into another crystal's structure, with its cell estimated from like compounds, by learned potentials and a fit to DFT's volumes"}, "values": {"sites": {"Ra1": {"Vzz_1e21_V_per_m2": 7.85, "asymmetry": 0.78}, "Ra2": {"Vzz_1e21_V_per_m2": -12.0, "asymmetry": 0.57}, "V": {"Vzz_1e21_V_per_m2": 6.83, "asymmetry": 0.15, "Vzz_axis": "at 51° to its shortest bond (to Se)", "isotope": "51V", "quadrupole_coupling_size_MHz": 8.59, "highest_NQR_line_MHz": 1.84}, "Se1": {"Vzz_1e21_V_per_m2": -5.52, "asymmetry": 0.19}, "Se2": {"Vzz_1e21_V_per_m2": -3.48, "asymmetry": 0.47}, "Se3": {"Vzz_1e21_V_per_m2": 5.17, "asymmetry": 0.89}}}, "ground_state": {"method": "r²SCAN+rVV10", "program": "dft", "energy_above_hull_meV_per_atom": 5, "magnetic_order": "antiferromagnetic"}, "notes_on_the_results": {"notes": ["By Löwdin's projections, V's d orbitals hold 3.70 electrons, and dxy + dx²−y² − (dxz + dyz)/2 − dz² is +0.49, with z along the axis of Vzz. These counts move charge from anions to cations, so they compare only between sites with like neighbours, and to about 0.03 electron. A positive imbalance makes Vzz more positive, but uneven p orbitals, which aren't counted, often outweigh it.", "Where the asymmetry is near 1, Vzz's sign and axis say little."]}, "run_times": {"this_property": ["r²SCAN+rVV10 single point with electric field gradients (28 atoms, 112 k-points, spin-polarised): 5.2 min on 16 vCPUs (Intel Xeon).", "r²SCAN+rVV10 single point (28 atoms, 112 k-points, spin-polarised): 7.2 min on 16 vCPUs (Intel Xeon).", "Together these used 3.3 vCPU-hours."]}}